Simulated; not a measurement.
{"formula": "Mg2Pd3Zn2", "space_group": "Cmmm", "property": "relaxed structure and formation energy", "method": {"name": "r²SCAN", "program": "dft", "known_error": "On alloys and other crystals with few anions or none in our tests, it missed measured formation enthalpies by 0.05 eV per atom and volumes by 1.5% on average. Its competing phases and elements may have used any of our builds. Put on one zero, their energies agreed within 0.13 meV per atom in nine of ten, but about one magnetic run in fifty ended in another state."}, "notes": ["A learned potential took the relaxation's first steps, and DFT finished it. No distortion of lower symmetry was looked for, except any that an order of spins or orbitals brings, so the crystal may be unstable against one.", "The hull is built from a list of measured and predicted phases of these elements, in the same method. Most of those were relaxed by a learned potential and then loosely by DFT, which in a few left the potential's cell as it was.", "In our tests the cohesive energies of 22 transition metals missed by 0.4 eV per atom on average, and a compound carries its elements' errors in proportion.", "The states at the Fermi level are averaged over about 0.1 eV.", "A label such as Pd1 counts that element's sites, in the structure's order.", "The formation energy is relative to hcp Mg, fcc Pd (ferromagnetic in r²SCAN, unlike the real metal; the moments lower that metal by about 10 meV per Pd atom) and hcp Zn.", "Our list of phases has no other structure of this formula, so none was compared."], "values": {"formation_energy_eV_per_atom": -0.536, "energy_above_hull_meV_per_atom": 82, "cohesive_energy_eV_per_atom": 3.2, "band_gap_eV": 0.0, "states_at_fermi_level_per_eV_per_atom": 0.28, "unenhanced_sommerfeld_coefficient_mJ_per_K2_per_mol_of_atoms": 0.67, "density_g_per_cm3": 7.63, "volume_Å3_per_atom": 15.49, "magnetic_order": "none", "dimensions_of_bonding": 3, "is_polar": false, "nearest_neighbours_Å": {"Zn–Zn": 2.6, "Pd–Zn": 2.62, "Mg–Pd": 2.73}, "neighbours": {"Mg": "8 Pd (4 at 2.73 and 4 at 2.75 Å) and 4 Mg (2 at 2.94 and 2 at 2.98 Å)", "Pd1": "8 Mg at 2.73 Å and 4 Pd (2 at 2.94 and 2 at 2.98 Å) [cuboctahedron]", "Pd2": "4 Zn at 2.62 Å, 4 Mg at 2.75 Å and 4 Pd (2 at 2.94 and 2 at 2.98 Å) [cuboctahedron]", "Zn": "6 Zn (2 at 2.60, 2 at 2.94 and 2 at 2.98 Å) and 4 Pd at 2.62 Å"}, "shortest_distances_of_other_pairs_Å": {"Mg–Zn": 3.35}, "lowest_mixture_of_other_formulas": [{"formula": "MgPd2Zn", "space_group": "P4/mmm", "share_of_atoms": 0.714, "formation_energy_eV_per_atom": -0.67, "structure_is_from": "OQMD"}, {"formula": "Mg2PdZn3", "space_group": "R-3m", "share_of_atoms": 0.214, "formation_energy_eV_per_atom": -0.409, "structure_is_from": "Alexandria"}, {"formula": "MgPd", "space_group": "Pm-3m", "share_of_atoms": 0.071, "formation_energy_eV_per_atom": -0.717, "structure_is_from": "the Materials Project"}], "energy_above_that_mixture_meV_per_atom": 82}, "structure": {"cell": {"a": 2.944, "b": 24.69, "c": 2.984}, "sites": [["Mg", "4i", 0, 0.071, 0], ["Pd", "2c", 0.5, 0, 0.5], ["Pd", "4j", 0, 0.357, 0.5], ["Zn", "4i", 0, 0.2065, 0]], "relaxed_in": "r²SCAN", "before_relaxation": {"source": "a calculated one from the Alexandria database", "space_group": "Cmmm", "cell": {"a": 2.958, "b": 25.424, "c": 2.974}, "sites": [["Mg", "4i", 0, 0.0704, 0], ["Pd", "2c", 0.5, 0, 0.5], ["Pd", "4j", 0, 0.3581, 0.5], ["Zn", "4i", 0, 0.2064, 0]]}}, "notes_on_the_results": {"notes": ["No lower state came from starting with parallel spins."]}, "run_times": {"relaxation_and_ground_state": ["The learned potential PET-MAD, first guess at the structure, which DFT may not use (7 atoms): 11 s on 4 vCPUs (AMD EPYC).", "r²SCAN single point, 5 runs (7 atoms): from 7 s (480 k-points, light settings) to 17 s (1,040 k-points) on 4 vCPUs (AMD EPYC), summing to 59 s.", "r²SCAN relaxation, 2 runs (7 atoms): 11 s (1,040 k-points, 4 steps) and 12 s (528 k-points, 7 steps) on 16 vCPUs (AMD EPYC).", "r²SCAN single point with band energies (7 atoms, 585 k-points, bands at 496 k-points): 8 s on 16 vCPUs (AMD EPYC).", "Together these used 13 vCPU-minutes."]}}